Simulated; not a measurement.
{"material": "AlN with La on 8.33% of the cation sites, as a (0001) film at +2% biaxial strain", "series": ["AlN with 4 X on cation sites, in a cell of 48 formula units, as a film at +2% strain: the element X changes", "AlN with 4 La on cation sites, in a cell of 48 formula units, as a film: the strain changes", "Wurtzites with 4 La on cation sites, in a cell of 48 formula units, as a film at +2% strain: the host changes", "AlN with n La on cation sites, in a cell of 48 formula units, as a film at +2% strain: the number n changes"], "method": "Plane-wave PAW DFT in our DFT code, with static nuclei, in a neutral periodic cell of 48 formula units, Al44La4N48. Structures were searched with the learned potential PET-MAD, which also proposed the steps, and relaxed on r²SCAN+rVV10's forces at the k-point (¼, ¼, ¼). Values in r²SCAN, PBEsol and LDA are each relaxed again in that functional, on its own lattice, and HSE06's are single points on the r²SCAN+rVV10 structures. Energies, gaps and charges are taken on four k-points that include Γ, after a search for lower electronic states, which also tries spin in the main method, and in the others if the gap is narrow. A gap is between the last filled and the first empty level there, a defect's included. The smooth cutoff is centred at 570 eV, or 510 eV in HSE06. The film is a bulk cell with no surfaces, whose plane is held at this strain from the same composition's stress-free wurtzite phase (positive is tensile). Its height is free. The cations are in one fixed quasi-random arrangement. Coordinations are Hoppe's effective ones, with their weighted bond lengths. The layered structure is the wurtzite's own cell, relaxed with each column's mean buckling held at zero, so it needn't be a minimum. Two cells' levels are lined up by the mean electrostatic potential at their N atoms. There is no vibrational, surface or interface energy.", "known_errors": ["The checks against measurements give mean differences, for r²SCAN+rVV10 unless another method is named. Our marks were set beforehand. A value's is in brackets, and changes between compositions or stresses have to be within 50% of their size, with 80% going the right way.", "The lattice constant a, against AlScN and GaScN films: 0.8% off on 13 values (mark 1%); the changes are 31% off; 9 of 9 go the right way. This met our marks.", "The ratio c/a, against AlScN, AlBN, GaScN and ZnMgO films: 0.9% off on 20 values (mark 1.5%); the changes are 33% off; 12 of 12 go the right way. This met our marks.", "The HSE06 gap, against AlScN, AlBN, AlYN and ZnMgO films: 12% off on 13 values (mark 10%); the changes are 39% off; 7 of 8 go the right way. This missed our marks.", "The dopant's share past which rock salt is lower than wurtzite, against where it first appears in films: 33% off on 4 values (mark 25%). This missed our marks. It's 49% against 35 to 40% in AlScN, 37% against 58% in ZnMgO, and 19% against 30% in AlCrN.", "Other dopants weren't checked, nor the effects of vacancies or strain.", "VASP's r²SCAN+rVV10 differs by 1% on 7 energies (of 339 meV per formula unit on average).", "In undoped crystals, on 33 energies (of 350 meV per formula unit on average), the differences from the RPA are 3% for r²SCAN+rVV10, 5% for r²SCAN, 9% for PBEsol, 6% for LDA and 4% for HSE06.", "A doped cell's stress-free phases are searched twice, the second time harder. So a lower form may remain.", "Another quasi-random arrangement of the dopants changed 36 energies between phases by 5% on average, and 27 meV per formula unit at most."], "energy_over_the_wurtzite_phase_meV_per_formula_unit": {"layered hexagonal (held flat)": {"r²SCAN+rVV10": 322.9, "r²SCAN": 326.6, "PBEsol": 283.2, "LDA": 290.2, "HSE06": 318.0, "methods_agree_on_the_sign": "yes"}}, "lowest_of_these": {"r²SCAN+rVV10": "wurtzite", "r²SCAN": "wurtzite", "PBEsol": "wurtzite", "LDA": "wurtzite", "HSE06": "wurtzite"}, "changes": {"from": "AlN with La on 8.33% of the cation sites, as a (0001) film at 0% biaxial strain", "the layered hexagonal (held flat) phase's energy over the wurtzite phase's, in meV per formula unit": {"r²SCAN+rVV10": -123.0, "r²SCAN": -117.7, "PBEsol": -125.2, "LDA": -131.0, "HSE06": -121.6, "methods_agree_on_the_sign": "yes"}, "the wurtzite phase's gap, in eV": {"r²SCAN+rVV10": -0.06, "r²SCAN": -0.06, "PBEsol": -0.04, "LDA": -0.03, "HSE06": -0.07, "methods_agree_on_the_sign": "too close to tell"}, "the wurtzite phase's last filled and first empty levels, in eV": {"HSE06": [-0.04, -0.12]}}, "phases": {"wurtzite": {"search": "PET-MAD relaxed 17 starts, of which 17 kept this phase, and r²SCAN+rVV10 refined 1.", "r²SCAN+rVV10": {"a_A": 3.243, "c_A": 5.007, "c_over_a": 1.544, "mean_u": 0.3888, "least_and_most_buckling_of_a_column_A": [0.31, 0.64], "volume_per_cation_site_A3": 22.8, "by_element": {"Al": {"coordination": 3.9, "bond_A": 1.921, "bader_charge_e": 2.49}, "La": {"coordination": 4.2, "bond_A": 2.341, "bader_charge_e": 1.83}, "N": {"coordination": 3.7, "bond_A": 1.926, "bader_charge_e": -2.43}}, "mean_stress_in_the_plane_GPa": 7.5}, "r²SCAN": {"a_A": 3.248, "c_A": 5.016}, "PBEsol": {"a_A": 3.25, "c_A": 5.004}, "LDA": {"a_A": 3.225, "c_A": 4.965}, "gap_eV": {"r²SCAN+rVV10": 3.34, "r²SCAN": 3.36, "PBEsol": 2.73, "LDA": 2.88, "HSE06": 4.16}}, "layered hexagonal (held flat)": {"r²SCAN+rVV10": {"a_A": 3.243, "c_A": 4.56, "c_over_a": 1.406, "mean_u": 0.5, "least_and_most_buckling_of_a_column_A": [0.0, 0.0], "volume_per_cation_site_A3": 20.77, "by_element": {"Al": {"coordination": 3.7, "bond_A": 1.872, "bader_charge_e": 2.51}, "La": {"coordination": 4.4, "bond_A": 2.288, "bader_charge_e": 1.77}, "N": {"coordination": 3.5, "bond_A": 1.871, "bader_charge_e": -2.45}}, "mean_stress_in_the_plane_GPa": -15.2}, "r²SCAN": {"a_A": 3.248, "c_A": 4.583}, "PBEsol": {"a_A": 3.25, "c_A": 4.527}, "LDA": {"a_A": 3.225, "c_A": 4.481}, "gap_eV": {"r²SCAN+rVV10": 2.83, "r²SCAN": 2.88, "PBEsol": 2.36, "LDA": 2.35, "HSE06": 3.54}, "last_filled_and_first_empty_levels'_shifts_from_the_wurtzite_phase_eV": {"HSE06": [0.82, 0.21]}}}, "r²SCAN+rVV10_structure_of_the_wurtzite_phase": {"cell_A": [[9.729, 0.0, 0.0], [0.0, 11.234, 0.0], [0.0, 0.0, 10.014]], "fractional_positions": {"Al": "0.9976 0.0037 0.0005; 0.1634 0.2513 0.9987; 0.0017 0.1670 0.2503; 0.1527 0.4143 0.2437; 0.9920 0.9985 0.5002; 0.1573 0.2536 0.4983; 0.9994 0.1669 0.7487; 0.1574 0.4203 0.7589; 0.9966 0.5015 0.0007; 0.1623 0.7500 0.0025; 0.0039 0.6690 0.2500; 0.1556 0.9165 0.2426; 0.9909 0.4972 0.5013; 0.1561 0.7565 0.4999; 0.0018 0.6651 0.7506; 0.1593 0.9157 0.7618; 0.3314 0.0009 0.9996; 0.5016 0.2445 0.0107; 0.3282 0.1760 0.2440; 0.5136 0.4034 0.2418; 0.5106 0.2417 0.4882; 0.3300 0.1577 0.7577; 0.3286 0.5041 0.0130; 0.4932 0.7545 0.9916; 0.3256 0.6865 0.2470; 0.5025 0.9220 0.2395; 0.5076 0.7558 0.5124; 0.3221 0.6745 0.7574; 0.5015 0.9172 0.7612; 0.6705 0.0011 0.9987; 0.8345 0.2488 0.9991; 0.6738 0.1608 0.2491; 0.8382 0.4080 0.2516; 0.6783 0.9934 0.4977; 0.8341 0.2471 0.4989; 0.6681 0.1542 0.7455; 0.8407 0.4147 0.7522; 0.6723 0.4945 0.0038; 0.8422 0.7553 0.9940; 0.8425 0.9219 0.2487; 0.6839 0.4962 0.5079; 0.8377 0.7506 0.5118; 0.6741 0.6696 0.7488; 0.8370 0.9175 0.7514", "La": "0.3355 0.0001 0.4919; 0.4962 0.4052 0.7505; 0.3313 0.5017 0.4775; 0.6646 0.6733 0.2481", "N": "0.9997 0.0079 0.1893; 0.1618 0.2518 0.1868; 0.9986 0.1621 0.4439; 0.1295 0.4051 0.4296; 0.0004 0.0020 0.6937; 0.1682 0.2514 0.6947; 0.9998 0.1676 0.9395; 0.1635 0.4176 0.9513; 0.9940 0.5035 0.1901; 0.1609 0.7515 0.1904; 0.9971 0.6622 0.4449; 0.1330 0.9084 0.4297; 0.9986 0.4990 0.6940; 0.1604 0.7563 0.6937; 0.0016 0.6649 0.9402; 0.1611 0.9165 0.9527; 0.3288 0.0060 0.2008; 0.5045 0.2386 0.1967; 0.3295 0.2040 0.4287; 0.5393 0.4021 0.4400; 0.3274 0.9923 0.7281; 0.4969 0.2067 0.6745; 0.3332 0.1706 0.9484; 0.4957 0.4153 0.9818; 0.3307 0.5050 0.2099; 0.4705 0.7693 0.1738; 0.3343 0.7096 0.4368; 0.5368 0.9024 0.4264; 0.3030 0.5165 0.7107; 0.4969 0.7519 0.7050; 0.3278 0.6690 0.9472; 0.5032 0.9219 0.9482; 0.6732 0.9989 0.1879; 0.8376 0.2450 0.1918; 0.6752 0.1566 0.4392; 0.8362 0.4117 0.4430; 0.6700 0.9908 0.6920; 0.8309 0.2478 0.6918; 0.6663 0.1677 0.9397; 0.8358 0.4132 0.9420; 0.6767 0.4739 0.1875; 0.8641 0.7672 0.1807; 0.6697 0.6640 0.4823; 0.8364 0.9117 0.4425; 0.6934 0.5082 0.6964; 0.8407 0.7540 0.7016; 0.6680 0.6670 0.9507; 0.8350 0.9209 0.9401"}}, "run_times": ["one phase's search with PET-MAD, and its r²SCAN+rVV10 relaxations in our DFT code (96 atoms): 164 s on 4 vCPUs (AMD EPYC).", "one phase's search with PET-MAD, and its r²SCAN+rVV10 relaxations in our DFT code (96 atoms): 126 s on 8 vCPUs (AMD EPYC).", "one phase's r²SCAN+rVV10 relaxations in our DFT code as a clamped film, with starts and steps from PET-MAD (96 atoms): 165 s on 8 vCPUs (Intel Xeon).", "one route's r²SCAN+rVV10 relaxations and elastic bands in our DFT code, with starts and steps from PET-MAD (96 atoms): 674 s on 8 vCPUs (Intel Xeon).", "r²SCAN+rVV10 single points in our DFT code, with a search for lower electronic states and Bader charges (96 atoms): 900 s on 8 vCPUs (Intel Xeon).", "the phases, bands and saddle relaxed again in r²SCAN, in our DFT code, with steps from PET-MAD (96 atoms): 445 s on 8 vCPUs (Intel Xeon).", "r²SCAN single points in our DFT code, with a search for lower electronic states (96 atoms): 100 s on 8 vCPUs (Intel Xeon).", "the phases, bands and saddle relaxed again in PBEsol, in our DFT code, with steps from PET-MAD (96 atoms): 1,198 s on 8 vCPUs (Intel Xeon).", "PBEsol single points in our DFT code, with a search for lower electronic states (96 atoms): 74 s on 8 vCPUs (Intel Xeon).", "the phases, bands and saddle relaxed again in LDA, in our DFT code, with steps from PET-MAD (96 atoms): 2,352 s on 8 vCPUs (Intel Xeon).", "LDA single points in our DFT code, with a search for lower electronic states (96 atoms): 51 s on 8 vCPUs (Intel Xeon).", "HSE06 single points in our DFT code, with a search for lower electronic states (96 atoms): 481 s on 16 vCPUs (AMD EPYC)."]}